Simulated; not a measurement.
{"film": "fluorosilicate glass (SiOF) with 7% F", "guest": "Au", "method": "Plane-wave PAW DFT in our DFT code, at Γ, in fixed periodic cells with one added atom of the guest. Many starts were proposed by a learned potential, and r²SCAN found every structure here, with a cutoff of 330 eV, coarse grids and a held total spin. Energies are single points at those structures, with a free spin and the program's search for lower electronic states, in r²SCAN, r²SCAN+rVV10 and PBEsol at 570 eV, and in HSE06 and DD-PBE0 at 510 eV. (The cutoffs are smooth, and the program's warnings quote their upper ends, 10% higher.) Another method may prefer another site, spin or path than r²SCAN's. DD-PBE0 is PBE0 with 1/ε∞ of exact exchange, here 0.48. A full shell with a wide gap was tested for a magnetic state only in r²SCAN. There is no spin–orbit coupling, and no thermal or zero-point term. A cell's highest filled and lowest empty Kohn–Sham levels are given where they lie at the guest, shifted for its images, which can put them outside the gap.", "cells": "The film is modelled by 5 periodic cells, with no surface, which were chosen from 12 for a low energy and a wide gap. Each was built from chosen groups, with no dangling bond, by Wooten, Winer and Weaire's bond switching on our own rough springs, at a chosen 2.1 g/cm³, so its chemistry is assumed, and a deposited film has more defects. The learned potential PET-MAD-S 1.6 then relaxed each, with or without a brief anneal, and kept whichever of 50 or more local disturbances lowered it, and r²SCAN+rVV10 relaxed it to zero stress. This record uses 3 of them.", "check_against_measurements": "We found no measured energy of solution or charge level to check these against. Ten ions' bonds in silica, two silicate glasses and As₂Se₃ were a mean of 3.7% from those in X-ray absorption, and mostly too long, which missed our mark of 3%. The measured ions have compensating charges nearby, which these lack, and six are in a glass of another composition.", "known_errors": "Cells scatter by a median 0.14 eV, and in 10 trials another seed's first search moved the stablest energy by a mean of 0.15 eV (each about 6% of a typical one), and at worst by 0.65 eV. In cells four times as large, 9 energies at charge +1 moved by a mean of 0.02 eV (about 1%), 16 at +2 by 0.10 eV (2%), and 10 at higher charges by 0.25 eV (5%), and at worst by 0.53 eV. About a tenth of charged sites have a potential that is centred away from the guest, and can be further off. VASP's r²SCAN, at the same structures, differed from 21 energies of solution by a mean of 0.04 eV (1.5%). A search twice as hard found a site over 0.1 eV lower for 16 of 81 charges, and ended that much higher for 3. Real films have rarer and deeper sites, and other defects, than a few small cells do, and their density may differ.", "film_alone": {"atoms_in_a_cell": {"Si": 36, "F": 8, "O": 68}, "density_g_per_cm3": 2.2, "r²SCAN_permittivity_at_Γ_as_a_median_of_three_cells": {"static": 3.58, "optical": 2.07}, "gap_at_Γ_eV": {"r²SCAN": 6.57, "r²SCAN+rVV10": 6.45, "PBEsol": 5.86, "HSE06": 7.68, "DD-PBE0": 10.86}}, "definitions": "An energy of solution is that of moving one atom from its own crystal (fcc Au, relaxed in each semilocal method on a dense mesh), or from the vacuum, to the lowest site found in a cell. Any electrons go to or from the middle of that method's gap. A real contact sets another Fermi level, and each eV higher adds the charge × 1 eV, so a negative energy needn't mean that the metal dissolves. A charge is the whole cell's, and needn't be the guest's oxidation state. Its images are corrected by Kumagai and Oba's scheme. Charges from −1 to +3 were tried. A learned potential relaxed over 100 starts in a cell, in its voids and its bonds, and at each charge r²SCAN relaxed the lowest few and some others. The guest replaces no atom, so a slow reaction with the film could end lower. A charge has values only if r²SCAN leaves no loose electron, hole or spin in the film in at least half of the cells, though the film's own bonds may take up or give a pair of electrons. A level under 0 or over the gap lies in a band. Two of the film's atoms count as bonded up to 0.33 Å over their covalent radii's sum, unless both are Si, Ge, B or P and they share two or more N, O or C neighbours. A bond is listed as broken or made only if their distance also changes by over 0.5 Å, and a metal's contacts with metals, Si or Ge aren't listed.", "stablest_charge_at_mid-gap": {"r²SCAN": "0", "r²SCAN+rVV10": "+1", "PBEsol": "+1", "HSE06": "+1", "DD-PBE0": "+1"}, "its_mean_energy_of_solution_eV": {"from_its_crystal": {"r²SCAN": 3.06, "r²SCAN+rVV10": 3.08, "PBEsol": 3.27}, "from_the_free_atom": {"r²SCAN": -0.37, "r²SCAN+rVV10": -0.74, "PBEsol": -0.46, "HSE06": -0.14, "DD-PBE0": -0.52}}, "references'_moments_μB": {"the_free_atom": 1.0}, "mean_charge_levels_over_the_valence_edge_eV": {"r²SCAN": {"+3/+2": -1.69, "+2/+1": -0.88, "+1/0": 3.24, "0/−1": 4.01}, "r²SCAN+rVV10": {"+3/+2": -1.68, "+2/+1": -0.87, "+1/0": 3.26, "0/−1": 3.94}, "PBEsol": {"+3/+2": -1.58, "+2/+1": -0.98, "+1/0": 3.17, "0/−1": 3.3}, "HSE06": {"+3/+2": -1.28, "+2/+1": -0.2, "+1/0": 4.07, "0/−1": 5.23}, "DD-PBE0": {"+3/+2": -0.12, "+2/+1": 1.56, "+1/0": 6.08, "0/−1": 7.51}}, "methods_agree_on": {"the_stablest_charge": false, "the_sign_from_its_crystal": true, "the_sign_from_the_free_atom": true}, "by_charge": {"−1": {"mean_from_its_crystal_eV": {"r²SCAN": 3.78, "r²SCAN+rVV10": 3.83, "PBEsol": 3.88}, "mean_from_the_free_atom_eV": {"r²SCAN": 0.35, "r²SCAN+rVV10": 0.02, "PBEsol": 0.15, "HSE06": 1.48, "DD-PBE0": 2.21}, "r²SCAN_lowest_sites": {"cell 1": {"from_its_crystal_eV": 3.46, "charge_correction_in_that_eV": 0.43, "film's_bonds_changed": {"broken": {"Si–F": 1}, "made": {"Si–F": 1}}, "neighbours_Å": "F 2.22, Si 2.23", "guest's_Bader_charge_e": -0.6, "cell's_moment_μB": 0, "highest_filled_level": {"over_the_film's_valence_edge_eV": 2.95, "share_on_the_guest": 0.64}, "atoms_within_3.6_Å_of_the_guest_xyz": "F -2.09 0.31 0.67; Si 1.93 0.29 -1.07; O -2.59 0.24 -1.65; O -1.79 2.58 -0.03; O 1.65 0.81 -2.61; O 2.81 1.52 -0.42; Si -2.88 1.45 -0.55; O 0.76 3.20 -0.12; O 2.92 -1.03 -1.15; F -0.16 -2.59 2.23; O 1.59 -3.07 -0.07; Si -0.62 3.34 0.72; O -0.73 -0.06 -3.48"}, "cell 2": {"from_its_crystal_eV": 3.94, "charge_correction_in_that_eV": 0.48, "film's_bonds_changed": "none", "neighbours_Å": "Si 2.60", "guest's_Bader_charge_e": -0.65, "cell's_moment_μB": 0, "highest_filled_level": {"over_the_film's_valence_edge_eV": 4.26, "share_on_the_guest": 0.64}, "atoms_within_3.6_Å_of_the_guest_xyz": "Si 2.30 -1.09 0.55; O 2.96 0.27 -0.11; O 1.66 -1.43 2.04; O 1.96 -2.26 -0.54; O -0.64 -3.12 -0.61; O -0.84 -1.24 2.88; Si 2.70 1.38 -1.23; O -0.77 3.19 -0.53; O 1.90 2.65 -0.64; O 1.94 0.87 -2.57; Si 0.82 -3.03 -1.33; Si 0.70 3.38 0.11; F 0.63 3.03 1.64; O -0.52 1.98 -2.87"}, "cell 3": {"from_its_crystal_eV": 3.95, "charge_correction_in_that_eV": 0.39, "film's_bonds_changed": {"broken": {"Si–F": 1}, "made": {"Si–F": 1}}, "neighbours_Å": "Si 2.23", "guest's_Bader_charge_e": -0.55, "cell's_moment_μB": 0, "highest_filled_level": {"over_the_film's_valence_edge_eV": 3.19, "share_on_the_guest": 0.66}, "atoms_within_3.6_Å_of_the_guest_xyz": "Si -2.10 0.65 -0.41; O 2.48 -0.92 0.24; O 0.68 -2.73 -0.24; F -1.61 -2.23 -0.73; O 1.96 0.63 2.25; O 0.58 2.21 -2.24; O -2.22 2.30 -0.32; O -2.70 0.30 -1.90; O -3.28 0.07 0.56; Si 2.24 -2.45 -0.35; F -0.82 -0.83 3.16; Si 3.18 -0.03 1.42; O 0.28 2.70 2.28"}}}, "0": {"mean_from_its_crystal_eV": {"r²SCAN": 3.06, "r²SCAN+rVV10": 3.12, "PBEsol": 3.51}, "mean_from_the_free_atom_eV": {"r²SCAN": -0.37, "r²SCAN+rVV10": -0.7, "PBEsol": -0.22, "HSE06": 0.09, "DD-PBE0": 0.13}, "r²SCAN_lowest_sites": {"cell 1": {"from_its_crystal_eV": 3.05, "film's_bonds_changed": "none", "neighbours_Å": "none (the nearest is O at 3.23)", "guest's_Bader_charge_e": 0.04, "cell's_moment_μB": 1.0, "guest's_Hirshfeld_moment_μB": 0.78, "highest_filled_level": {"over_the_film's_valence_edge_eV": 2.63, "share_on_the_guest": 0.76}, "lowest_empty_level": {"over_the_film's_valence_edge_eV": 3.74, "share_on_the_guest": 0.74}, "atoms_within_3.6_Å_of_the_guest_xyz": "O -1.83 -2.02 1.73; F -0.83 2.69 -1.62; O -3.19 0.17 1.13; O -1.37 -2.84 -1.24; O 2.40 1.32 -2.03; O 3.25 -0.82 -0.76; O 1.74 -0.05 2.99; O 2.44 -2.03 1.42; O 3.19 1.49 0.55"}, "cell 2": {"from_its_crystal_eV": 3.08, "film's_bonds_changed": "none", "neighbours_Å": "none (the nearest is O at 2.88)", "guest's_Bader_charge_e": 0.02, "cell's_moment_μB": 1.0, "guest's_Hirshfeld_moment_μB": 0.71, "highest_filled_level": {"over_the_film's_valence_edge_eV": 2.76, "share_on_the_guest": 0.7}, "lowest_empty_level": {"over_the_film's_valence_edge_eV": 3.79, "share_on_the_guest": 0.69}, "atoms_within_3.6_Å_of_the_guest_xyz": "O 2.21 -1.80 -0.45; O -2.26 -0.55 -1.94; O -2.16 -0.66 2.11; O 0.32 -1.43 2.81; O 0.20 3.11 -0.68; O 0.42 1.61 -2.84; O -1.95 2.07 -1.81; Si -0.99 -0.60 3.24; Si -0.48 2.70 -2.08; O 3.56 0.28 0.26; Si 3.30 -1.27 0.60"}, "cell 3": {"from_its_crystal_eV": 3.06, "film's_bonds_changed": "none", "neighbours_Å": "none (the nearest is O at 3.16)", "guest's_Bader_charge_e": 0.03, "cell's_moment_μB": 1.0, "guest's_Hirshfeld_moment_μB": 0.77, "highest_filled_level": {"over_the_film's_valence_edge_eV": 2.5, "share_on_the_guest": 0.76}, "lowest_empty_level": {"over_the_film's_valence_edge_eV": 3.61, "share_on_the_guest": 0.74}, "atoms_within_3.6_Å_of_the_guest_xyz": "O -1.98 -2.10 -1.28; O 2.95 0.46 1.30; O -1.34 3.00 0.46; O 1.22 2.10 2.38; O -1.42 1.70 2.70; O 2.14 1.93 -1.99; O -1.17 -3.17 1.00; O 3.12 -1.72 -0.04; O -3.27 1.25 0.82"}}}, "+1": {"mean_from_its_crystal_eV": {"r²SCAN": 3.11, "r²SCAN+rVV10": 3.08, "PBEsol": 3.27}, "mean_from_the_free_atom_eV": {"r²SCAN": -0.32, "r²SCAN+rVV10": -0.74, "PBEsol": -0.46, "HSE06": -0.14, "DD-PBE0": -0.52}, "r²SCAN_lowest_sites": {"cell 1": {"from_its_crystal_eV": 3.08, "charge_correction_in_that_eV": 0.41, "film's_bonds_changed": "none", "neighbours_Å": "O 2.03, O 2.04", "guest's_Bader_charge_e": 0.55, "cell's_moment_μB": 0, "highest_filled_level": {"over_the_film's_valence_edge_eV": -0.44, "share_on_the_guest": 0.72}, "lowest_empty_level": {"over_the_film's_valence_edge_eV": 4.45, "share_on_the_guest": 0.45}, "atoms_within_3.6_Å_of_the_guest_xyz": "O 1.33 -0.48 1.46; O -1.40 0.07 -1.48; Si -2.28 -1.35 -1.36; O -1.25 -2.54 -1.14; Si 1.72 -2.13 1.39; O 0.54 -2.95 0.71; O 2.03 2.05 1.29; Si 2.17 0.77 2.24; Si -1.32 1.32 -2.62; O -0.54 2.56 -1.99; F -3.19 -1.16 -0.10"}, "cell 2": {"from_its_crystal_eV": 3.02, "charge_correction_in_that_eV": 0.38, "film's_bonds_changed": "none", "neighbours_Å": "O 2.05, O 2.06", "guest's_Bader_charge_e": 0.56, "cell's_moment_μB": 0, "highest_filled_level": {"over_the_film's_valence_edge_eV": -0.32, "share_on_the_guest": 0.74}, "lowest_empty_level": {"over_the_film's_valence_edge_eV": 4.33, "share_on_the_guest": 0.46}, "atoms_within_3.6_Å_of_the_guest_xyz": "O -0.21 -0.16 2.04; O -0.17 0.04 -2.05; Si -1.89 -0.36 2.24; O -2.39 -1.37 1.10; O -0.09 -2.61 -1.69; Si -0.79 1.51 -2.61; Si -0.15 -1.46 -2.82; O 0.07 2.65 -1.87; Si 1.02 -0.02 3.19; O -2.49 2.56 0.14; O -2.60 1.07 2.23"}, "cell 3": {"from_its_crystal_eV": 3.23, "charge_correction_in_that_eV": 0.4, "film's_bonds_changed": "none", "neighbours_Å": "O 2.10, O 2.14", "guest's_Bader_charge_e": 0.59, "cell's_moment_μB": 0, "highest_filled_level": {"over_the_film's_valence_edge_eV": -0.48, "share_on_the_guest": 0.75}, "lowest_empty_level": {"over_the_film's_valence_edge_eV": 3.77, "share_on_the_guest": 0.5}, "atoms_within_3.6_Å_of_the_guest_xyz": "O 0.02 1.49 1.49; O 0.43 -1.46 -1.50; Si 2.10 -1.16 -1.68; O 2.81 -1.02 -0.25; Si 1.22 2.71 1.41; O 1.57 2.89 -0.15; Si -1.15 1.61 2.68; O 2.16 0.21 -2.54; O -2.63 1.91 -0.91; Si -0.48 -1.67 -2.94; O -3.36 -0.64 -0.56; O -1.83 0.20 3.00"}}}, "+2": {"mean_from_its_crystal_eV": {"r²SCAN": 7.27, "r²SCAN+rVV10": 7.17, "PBEsol": 7.18}, "mean_from_the_free_atom_eV": {"r²SCAN": 3.85, "r²SCAN+rVV10": 3.35, "PBEsol": 3.45, "HSE06": 3.91, "DD-PBE0": 3.35}, "r²SCAN_lowest_sites": {"cell 1": {"from_its_crystal_eV": 7.21, "charge_correction_in_that_eV": 1.62, "film's_bonds_changed": "none", "neighbours_Å": "O 2.17, O 2.18, O 2.21, O 2.28", "guest's_Bader_charge_e": 1.02, "cell's_moment_μB": 1.0, "guest's_Hirshfeld_moment_μB": 0.53, "lowest_empty_level": {"over_the_film's_valence_edge_eV": -0.68, "share_on_the_guest": 0.54}, "atoms_within_3.6_Å_of_the_guest_xyz": "O -1.53 -0.84 -1.29; O 0.82 -1.30 1.55; O 1.50 1.08 1.22; O -0.73 1.52 -1.53; Si -1.60 0.41 -2.42; Si 1.73 -0.12 2.36; Si -0.43 3.05 -0.87; Si 2.32 2.21 0.25; O 1.56 0.48 -2.80; O 1.12 3.04 -0.43; O -1.38 3.02 0.40; O 3.08 1.32 -0.84; Si -2.51 -2.20 -1.13; Si 1.29 -2.96 1.54"}, "cell 2": {"from_its_crystal_eV": 7.27, "charge_correction_in_that_eV": 1.59, "film's_bonds_changed": "none", "neighbours_Å": "O 2.11, O 2.12, O 2.47, O 2.49", "guest's_Bader_charge_e": 1.02, "cell's_moment_μB": 1.0, "guest's_Hirshfeld_moment_μB": 0.53, "lowest_empty_level": {"over_the_film's_valence_edge_eV": -1.3, "share_on_the_guest": 0.53}, "atoms_within_3.6_Å_of_the_guest_xyz": "O 1.12 -1.34 -1.18; O -1.12 1.23 1.31; O 1.27 0.69 2.00; O -1.13 -0.90 -2.03; Si -0.15 -2.21 -1.85; Si -0.03 1.49 2.60; O 3.03 0.36 -1.09; O -0.63 -3.19 -0.71; O -1.33 1.62 -2.61; O -3.33 0.10 0.38; Si 2.61 -0.95 -1.89; Si -2.84 1.11 1.52; Si -1.27 0.18 -3.32"}, "cell 3": {"from_its_crystal_eV": 7.34, "charge_correction_in_that_eV": 1.61, "film's_bonds_changed": "none", "neighbours_Å": "O 2.13, O 2.17, O 2.21, O 2.25", "guest's_Bader_charge_e": 1.03, "cell's_moment_μB": 1.0, "guest's_Hirshfeld_moment_μB": 0.54, "lowest_empty_level": {"over_the_film's_valence_edge_eV": -0.62, "share_on_the_guest": 0.54}, "atoms_within_3.6_Å_of_the_guest_xyz": "O -1.12 1.05 1.48; O 1.53 -1.14 -1.04; O 0.29 2.19 -0.10; O -0.38 -2.22 0.17; Si 1.18 -2.57 -0.23; Si -0.84 2.64 1.05; O 2.54 1.24 -1.01; O -1.79 -1.41 2.14; F 0.01 -0.16 -3.13; Si 3.01 -0.29 -1.07; Si -2.26 0.12 2.32; Si 1.78 2.63 -0.75; Si -1.69 -2.67 1.12; O 2.11 -2.61 1.08"}}}, "+3": {"mean_from_its_crystal_eV": {"r²SCAN": 12.25, "r²SCAN+rVV10": 12.07, "PBEsol": 11.69}, "mean_from_the_free_atom_eV": {"r²SCAN": 8.83, "r²SCAN+rVV10": 8.25, "PBEsol": 7.96, "HSE06": 9.04, "DD-PBE0": 8.9}, "r²SCAN_lowest_sites": {"cell 1": {"from_its_crystal_eV": 12.42, "charge_correction_in_that_eV": 3.62, "film's_bonds_changed": "none", "neighbours_Å": "O 2.02, O 2.05, O 2.07, O 2.09", "guest's_Bader_charge_e": 1.29, "cell's_moment_μB": 0.13, "guest's_Hirshfeld_moment_μB": 0.04, "lowest_empty_level": {"over_the_film's_valence_edge_eV": -2.3, "share_on_the_guest": 0.42}, "atoms_within_3.6_Å_of_the_guest_xyz": "O 0.53 1.63 1.06; O -1.87 0.49 -0.68; O -0.83 -1.73 -0.77; O 2.02 -0.17 0.53; Si -2.15 -0.96 -1.53; Si 2.01 1.09 1.67; O 0.20 -2.80 1.37; O -1.63 2.82 0.37; Si -0.69 -3.25 0.12; Si -0.22 3.18 1.00; Si -2.49 2.13 -0.79; Si 3.47 -0.85 -0.09"}, "cell 2": {"from_its_crystal_eV": 11.88, "charge_correction_in_that_eV": 2.99, "film's_bonds_changed": "none", "neighbours_Å": "O 2.11, O 2.12, O 2.47, O 2.48", "guest's_Bader_charge_e": 1.04, "cell's_moment_μB": 0.0, "guest's_Hirshfeld_moment_μB": 0.54, "atoms_within_3.6_Å_of_the_guest_xyz": "O 1.12 -1.34 -1.18; O -1.12 1.22 1.32; O 1.27 0.70 2.00; O -1.13 -0.90 -2.02; Si -0.15 -2.21 -1.84; Si -0.04 1.48 2.60; O 3.03 0.37 -1.08; O -0.63 -3.20 -0.71; O -1.34 1.62 -2.59; O -3.33 0.08 0.39; Si 2.61 -0.94 -1.89; Si -2.85 1.09 1.52; Si -1.28 0.17 -3.30"}, "cell 3": {"from_its_crystal_eV": 12.46, "charge_correction_in_that_eV": 3.71, "film's_bonds_changed": "none", "neighbours_Å": "O 2.00, O 2.01, O 2.04, O 2.04", "guest's_Bader_charge_e": 1.27, "cell's_moment_μB": 0, "lowest_empty_level": {"over_the_film's_valence_edge_eV": -1.88, "share_on_the_guest": 0.43}, "atoms_within_3.6_Å_of_the_guest_xyz": "O -1.59 0.30 -1.18; O -0.64 -1.28 1.41; O 1.62 -0.55 1.10; O 0.57 1.32 -1.44; Si 0.90 -1.96 1.76; Si -1.01 1.67 -2.03; Si 2.92 0.45 0.54; O 2.87 0.17 -1.05; O -1.78 2.32 1.08; Si -2.58 -1.14 -1.37; O 2.36 1.91 0.79; Si -2.37 -1.29 1.66; Si 2.10 1.00 -2.19; O -2.94 -1.43 0.16; O -0.46 1.36 3.01; O -1.57 -2.19 -1.98; O 0.98 -3.18 0.78; O -2.68 0.15 2.24; Si -1.99 1.60 2.51"}}}}, "doubts": ["Some of these results are doubtful; see the notes after them."], "notes_on_the_results": {"doubts": ["At charge +3 in cell 2, in r²SCAN, r²SCAN+rVV10, PBEsol, HSE06 and DD-PBE0, a hole lies in the film, or in a new bond between its anions.", "At charge +3 in cell 2, the state in r²SCAN, r²SCAN+rVV10, PBEsol, HSE06 and DD-PBE0 has a moment of about 0 μB, but the structure was found with 2.", "At charge +3 in cell 2, the program questions the state or energy in HSE06 (gap_may_close).", "At charge +3, the cells' sites rank quite differently in HSE06 and DD-PBE0 than in r²SCAN, so the mean there is probably too high, and its levels unsure."]}, "run_times": ["the guest's starting places, by geometry alone, 3 runs: 8 s each on 4 vCPUs (AMD EPYC 9755).", "relaxations with a learned potential, and not DFT, 30 runs (113 atoms): 3 to 25 s each on one shared H100.", "relaxations at each charge, in r²SCAN at the searches' cutoff, in our DFT code, 3 runs (113 atoms): 108 to 117 s each on one H100.", "single points in r²SCAN, then r²SCAN+rVV10, then PBEsol, with the search for lower states, in our DFT code, 18 runs (112 to 113 atoms): 63 to 662 s each on 8 vCPUs (AMD EPYC, AMD EPYC 9755).", "single points in HSE06, then DD-PBE0, with the search for lower states, in our DFT code, 3 runs (112 atoms): 13 to 17 s each on one H200.", "single points in HSE06, then DD-PBE0, with the search for lower states, in our DFT code, 15 runs (113 atoms): 15 to 80 s each on one H100.", "relaxations of the film with the guest taken out, in r²SCAN at the searches' cutoff, in our DFT code, 3 runs (112 atoms): 317 to 384 s each on 4 vCPUs (AMD EPYC 9755).", "single points in r²SCAN, with the search for lower states, in our DFT code (112 atoms): 52 s on 8 vCPUs (AMD EPYC 9755).", "the free atom in r²SCAN, in our DFT code (1 atoms): 26 s on 8 vCPUs (AMD EPYC).", "the free atom in r²SCAN+rVV10, in our DFT code (1 atoms): 33 s on 8 vCPUs (AMD EPYC).", "the free atom in PBEsol, in our DFT code (1 atoms): 16 s on 8 vCPUs (AMD EPYC).", "the free atom in HSE06, in our DFT code (1 atoms): 22 s on 8 vCPUs (AMD EPYC).", "the free atom in DD-PBE0, in our DFT code (1 atoms): 51 s on 8 vCPUs (AMD EPYC 9755).", "the guest's own crystal, relaxed in r²SCAN, in our DFT code (1 atoms): 10 s on 8 vCPUs (AMD EPYC).", "the guest's own crystal, relaxed in r²SCAN+rVV10, in our DFT code (1 atoms): 11 s on 8 vCPUs (AMD EPYC).", "the guest's own crystal, relaxed in PBEsol, in our DFT code (1 atoms): 8 s on 8 vCPUs (AMD EPYC)."]}